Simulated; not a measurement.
{"formula": "LaNi2GeN", "space_group": "Cmcm", "property": "plasma frequency and Fermi velocity", "method": {"name": "r²SCAN", "program": "The DFT code and BoltzTraP2 26.3.1", "known_error": "In our tests on 28 metals, its plasma frequencies missed the measured ones by 13% in the median and were mostly too high, most of all in the magnets Fe and FeSn, at 1.7 and 2.6 times the measured."}, "notes": ["BoltzTraP2 interpolated the bands from 605 irreducible k-points. The sums over the Fermi surface are at 300 K, without spin–orbit coupling. The plasma frequency is Drude's, unscreened. All electrons are taken to have one mean free path λ, which isn't calculated. Correlations that make electrons heavier are left out."], "structure": {"cell": {"a": 3.677, "b": 11.357, "c": 6.99}, "sites": [["La", "4c", 0, 0.4607, 0.25], ["Ni", "8f", 0, 0.1669, 0.0532], ["Ge", "4c", 0, 0.731, 0.25], ["N", "4a", 0, 0, 0]], "relaxed_in": "r²SCAN", "starting_structure": "a calculated one from the Alexandria database"}, "values": {"plasma_frequency_eV": 2.74, "rms_fermi_velocity_1e5_m_per_s": 2.96, "resistivity_times_mean_free_path_1e-16_ohm_m2": 20.6, "lowest_plasma_frequency_eV": 2.6, "highest_plasma_frequency_eV": 2.94, "resistivity_times_mean_free_path_along_best_axis_1e-16_ohm_m2": 17.9, "resistivity_times_mean_free_path_along_worst_axis_1e-16_ohm_m2": 22.6}, "ground_state": {"method": "r²SCAN", "program": "dft", "energy_above_hull_meV_per_atom": 45, "magnetic_order": "none"}, "notes_on_the_results": {"notes": ["The plasma frequency is 2.94 eV along c, 2.68 along a and 2.60 along b, with a root mean square of 2.74. On their own k-mesh, these sums have 0.48 states per eV and atom at the Fermi level.", "The resistivity times λ is 17.9 × 10⁻¹⁶ Ω m² along c, 21.8 along a and 22.6 along b, with a harmonic mean of 20.6."]}, "run_times": {"this_property": ["r²SCAN single point with band energies, 5 runs (10 atoms, 324 k-points): from 11 s (bands at 102 k-points) to 17 s (bands at 605 k-points) on 16 vCPUs (AMD EPYC), summing to 69 s.", "BoltzTraP2, band interpolation and Boltzmann transport, 3 runs (10 atoms): from 4 s (7 bands, 102 irreducible k-points) to 5 s (8 bands, 605 irreducible k-points) on 4 vCPUs (AMD EPYC), summing to 13 s.", "Together these used 19 vCPU-minutes."]}}